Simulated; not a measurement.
{"formula": "CoNiAl2", "space_group": "P4/mmm", "property": "electric field gradients and quadrupole couplings", "method": {"name": "r²SCAN", "program": "dft", "known_error": "In our tests on 74 crystals, none a known magnet or with a U, 83 quadrupole couplings lay typically 10% from the measured ones, but small ones can be far off, and in four salts with nearly degenerate d orbitals Fe's Mössbauer splittings were mostly 1.6 to 3 times too large."}, "notes": ["The gradients are for atoms at rest. Vzz is the tensor's principal value of largest size. A coupling is the size of eQVzz/h, for the isotope's tabulated quadrupole moment Q (Stone, IAEA, INDC(NDS)-0833, 2021).", "The gradients are those of the magnetic state, whose order, uneven filling of the orbitals or slight distortion can give a site a gradient or an asymmetry that the structure's symmetry forbids. Where it makes a site's atoms differ, the largest is given. An NQR line leaves out the hyperfine field of that order, which would split it.", "The remaining notes are on the crystal's structure and ground state.", "r²SCAN can give a metal moments that are too large, or that the real one lacks, and can choose the wrong order."], "caution": "Some of these results are doubtful; see the notes after them.", "structure": {"cell": {"a": 4.012, "c": 2.896}, "sites": [["Co", "1a", 0, 0, 0], ["Ni", "1c", 0.5, 0.5, 0], ["Al", "2e", 0, 0.5, 0.5]], "relaxed_in": "r²SCAN", "starting_structure": "a calculated one from the Alexandria database"}, "values": {"sites": {"Co": {"Vzz_1e21_V_per_m2": -0.16, "asymmetry": 0.0, "isotope": "59Co", "quadrupole_coupling_size_MHz": 1.67, "highest_NQR_line_MHz": 0.357}, "Ni": {"Vzz_1e21_V_per_m2": 0.0}, "Al": {"Vzz_1e21_V_per_m2": 0.38, "asymmetry": 0.84, "Vzz_axis": "at right angles to c", "isotope": "27Al", "quadrupole_coupling_size_MHz": 1.33, "highest_NQR_line_MHz": 0.362}}}, "ground_state": {"method": "r²SCAN", "program": "dft", "energy_above_hull_meV_per_atom": 0, "magnetic_order": "ferromagnetic"}, "notes_on_the_results": {"notes": ["By Löwdin's projections, Al's p orbital along the axis of Vzz holds 0.82 electrons, and the two across it 0.82 each on average. These counts move charge from anions to cations, so they compare only between sites with like neighbours, and to about 0.03 electron. In our tests an imbalance of under 0.2 electron followed the gradient poorly.", "At Ni, Vzz is under 0.005 in size, and is counted as zero.", "At Co, a coarser mesh of k-points may change the gradient by up to a quarter, or by 0.04 × 10²¹ V/m² where it is small.", "Where the asymmetry is near 1, Vzz's sign and axis say little."]}, "run_times": {"this_property": ["r²SCAN single point with electric field gradients, 2 runs (4 atoms, spin-polarised): 21 s (8,000 k-points) and 41 s (20,800 k-points) on 16 vCPUs (AMD EPYC).", "r²SCAN single point (4 atoms, 4,320 k-points, spin-polarised): 41 s on 4 vCPUs (AMD EPYC).", "Together these used 19 vCPU-minutes."]}}